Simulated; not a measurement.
{"formula": "AgInO2", "space_group": "P6_3/mmc", "property": "electronic permittivity and Born charges", "method": {"name": "HSE06 perturbation theory, with the ions held, on the structure from r²SCAN", "program": "dft", "known_error": "In our tests of HSE06 on 19 crystals without moments, the electronic permittivity was typically 2% from the measured one, and at worst 35% too low."}, "notes": ["The indices and the reflectance, at normal incidence, hold well below the gap and above the vibrations, and the polarisability is by Clausius and Mossotti's relation. A single permittivity is a mean over directions, and the single index and the reflectance follow from the mean electronic permittivity. The principal indices are listed lowest first, and the birefringence is their spread.", "Tensors have x along a and y in the plane of a and b, and a Born tensor is that of the atom at its site's listed position, with a row for each direction of the field.", "The structure's stability wasn't tested in HSE06.", "The remaining notes are on the crystal's structure and ground state.", "r²SCAN puts Cu's and Ag's filled d levels too high, so such a compound's gap is typically 0.8 to 1.5 eV too narrow, and can close."], "caution": "Some of these results are doubtful; see the notes after them.", "structure": {"cell": {"a": 3.284, "c": 12.634}, "sites": [["Ag", "2c", "1/3", "2/3", 0.25], ["In", "2a", 0, 0, 0], ["O", "4f", "1/3", "2/3", 0.085]], "relaxed_in": "r²SCAN", "starting_structure": "a calculated one from the Open Quantum Materials Database"}, "values": {"electronic_permittivity": 4.6, "refractive_index": 2.14, "principal_refractive_indices": [2.104, 2.165, 2.165], "birefringence": 0.06, "reflectance_below_the_gap": 0.133, "electronic_polarisability_Å3_per_formula_unit": 7.68, "electronic_permittivity_tensor": [[4.69, 0, 0], [0, 4.69, 0], [0, 0, 4.43]], "born_charges_e": [{"site": "Ag", "mean": 1.0, "tensor": [[0.52, 0, 0], [0, 0.52, 0], [0, 0, 1.98]]}, {"site": "In", "mean": 3.26, "tensor": [[3.54, 0, 0], [0, 3.54, 0], [0, 0, 2.72]]}, {"site": "O", "mean": -2.13, "tensor": [[-2.03, 0, 0], [0, -2.03, 0], [0, 0, -2.35]]}]}, "ground_state": {"method": "r²SCAN", "program": "dft", "energy_above_hull_meV_per_atom": 0, "magnetic_order": "none"}, "notes_on_the_results": {"notes": ["Where the gap without exact exchange is narrow or closed, as it is here, HSE06's electronic permittivity can be far off."]}, "run_times": {"this_property": ["HSE06 single point (8 atoms, 54 k-points): 9 s on 16 vCPUs (AMD EPYC).", "HSE06 DFPT permittivity and Born charges with their ground state (8 atoms, 54 k-points, 80-point k-mesh for the field's response in a reduced basis, 16-point k-mesh for the exact exchange in that response): 11 min on 16 vCPUs (Intel Xeon).", "Together these used 3.1 vCPU-hours."]}}